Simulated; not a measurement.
{"formula": "Ba4Au9In13", "space_group": "P-6m2", "property": "electric field gradients and quadrupole couplings", "method": {"name": "r²SCAN", "program": "dft", "known_error": "These runs use's own PAW data, which differ from the ground state's."}, "notes": ["The gradients are for atoms at rest. Vzz is the tensor's principal value of largest size. A coupling is the size of eQVzz/h, for the isotope's tabulated quadrupole moment Q (Stone, IAEA, INDC(NDS)-0833, 2021). A site's number counts its element's sites in the structure's order.", "Spin–orbit coupling is left out, which can move the gradients at and beside Au and In. In our tests it moved some heavy elements' by next to nothing, and Bi's in Bi₂Se₃ by over half."], "caution": "Some of these results are doubtful; see the notes after them.", "values": {"sites": {"Ba1": {"Vzz_1e21_V_per_m2": -7.65, "asymmetry": 0.0, "isotope": "137Ba", "quadrupole_coupling_size_MHz": 43.7, "highest_NQR_line_MHz": 21.8}, "Ba2": {"Vzz_1e21_V_per_m2": -4.23, "asymmetry": 0.58, "isotope": "137Ba", "quadrupole_coupling_size_MHz": 24.2, "highest_NQR_line_MHz": 12.7}, "Au1": {"Vzz_1e21_V_per_m2": -10.0, "asymmetry": 0.48, "Vzz_axis": "at right angles to c (towards a neighbouring In)", "isotope": "197Au", "quadrupole_coupling_size_MHz": 133, "highest_NQR_line_MHz": 68.9}, "Au2": {"Vzz_1e21_V_per_m2": -4.37, "asymmetry": 0.94, "Vzz_axis": "at right angles to c", "isotope": "197Au", "quadrupole_coupling_size_MHz": 57.8, "highest_NQR_line_MHz": 32.9}, "Au3": {"Vzz_1e21_V_per_m2": -4.4, "asymmetry": 0.01, "Vzz_axis": "along c", "isotope": "197Au", "quadrupole_coupling_size_MHz": 58.2, "highest_NQR_line_MHz": 29.1}, "In1": {"Vzz_1e21_V_per_m2": 23.0, "asymmetry": 0.0, "isotope": "115In", "quadrupole_coupling_size_MHz": 429, "highest_NQR_line_MHz": 71.4}, "In2": {"Vzz_1e21_V_per_m2": -4.72, "asymmetry": 0.36, "isotope": "115In", "quadrupole_coupling_size_MHz": 88.1, "highest_NQR_line_MHz": 14.5}, "In3": {"Vzz_1e21_V_per_m2": -1.17, "asymmetry": 0.72, "isotope": "115In", "quadrupole_coupling_size_MHz": 21.8, "highest_NQR_line_MHz": 3.47}, "In4": {"Vzz_1e21_V_per_m2": -5.72, "asymmetry": 0.24, "isotope": "115In", "quadrupole_coupling_size_MHz": 107, "highest_NQR_line_MHz": 17.7}}}, "structure": {"cell": {"a": 12.802, "c": 4.613}, "sites": [["Ba", "1a", 0, 0, 0], ["Ba", "3k", 0.4627, 0.5373, 0.5], ["Au", "3j", 0.2099, 0.7901, 0], ["Au", "3j", 0.5831, 0.4169, 0], ["Au", "3k", 0.8764, 0.1236, 0.5], ["In", "1c", "1/3", "2/3", 0], ["In", "3k", 0.1329, 0.8671, 0.5], ["In", "3k", 0.7484, 0.2516, 0.5], ["In", "6l", 0.3251, 0.0431, 0]], "relaxed_in": "r²SCAN", "starting_structure": "a guess, made by putting other elements into another crystal's structure, and relaxing or resizing it with learned potentials"}, "ground_state": {"method": "r²SCAN", "program": "dft", "energy_above_hull_meV_per_atom": 0, "magnetic_order": "none"}, "notes_on_the_results": {"notes": ["At Au2, a coarser mesh of k-points changes the gradient by 5%.", "At Au3, a coarser mesh of k-points changes the gradient by 15%.", "By Löwdin's projections in the DFT code, Au1's d orbitals hold 9.63 electrons, and dxy + dx²−y² − (dxz + dyz)/2 − dz² is +0.01, with z along the axis of Vzz; Au2's d orbitals hold 9.66 electrons, and dxy + dx²−y² − (dxz + dyz)/2 − dz² is +0.03, with z along the axis of Vzz; Au3's d orbitals hold 9.61 electrons, and dxy + dx²−y² − (dxz + dyz)/2 − dz² is +0.01, with z along the axis of Vzz. These counts move charge from anions to cations, so they compare only between sites with like neighbours, and to about 0.03 electron. A positive imbalance makes Vzz more positive, but uneven p orbitals, which aren't counted, often outweigh it.", "The gradient at Au1, Au2 and Au3 is less sure than the known error says. Those of linear gold(I) were 11 to 38% too small, and those of square-planar gold(III) up to 1.9 mm/s off, most of all where the measured one is near zero.", "At Ba1, Ba2, In1, In2, In3 and In4, a coarser mesh of k-points may change the gradient by up to a quarter, or by 0.04 × 10²¹ V/m² where it is small.", "Where the asymmetry is near 1, Vzz's sign and axis say little."]}, "run_times": {"this_property": ["r²SCAN single point with electric field gradients (26 atoms, 176 k-points): 67 s on 4 vCPUs (Intel Xeon).", "r²SCAN single point with electric field gradients on a coarser k-mesh as a check (26 atoms, 144 k-points): 86 s on 4 vCPUs (Intel Xeon).", "r²SCAN single point (26 atoms, 176 k-points): 69 s on 16 vCPUs (Intel Xeon).", "Together these used 29 vCPU-minutes."]}}